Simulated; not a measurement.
{"step": "Mo(PhEt)2* → Mo(PhEt)* + PhEt*", "covered_by": "PhEt*, 1 in the cell, or 0.6 a nm²", "abbreviations": {"PhEt": "ethylbenzene, C8H10"}, "face": "Mo(110)", "about": "Part of a network of reactions for the thermal atomic layer deposition of Mo on itself. The slab was cut from the crystal at rev-vdW-DF2's lattice (a = 3.149 Å), and is 6.7 Å thick, with its lowest 50% of atoms held. In rev-vdW-DF2's tests of this slab with Cl, CO and an adatom, a finer k-mesh than the energies' moved an energy of adsorption by up to 0.03 eV (1.5%), a wider cell (where the site was the same) by 0.02 eV (0.8%), and more held layers by 0.02 eV (0.9%), where the percentages are of those energies' mean size. ", "method": "Plane-wave PAW DFT in our DFT code. rev-vdW-DF2 made the structures and vibrations, from starts that learned potentials proposed, and r²SCAN+rVV10, optB88-vdW and RPBE are single points on those structures. optB88-vdW is close kin to rev-vdW-DF2, so their agreement shows little. RPBE has no dispersion, so it binds large fragments too weakly, to the slab and to each other. A star marks what is adsorbed. Energies are electronic, with no zero-point energy unless they say so. PET-MAD ran with D3 dispersion. The slab is Mo100, with its lowest 50 atoms held, in a cell of 1.75 nm² by 27.5 Å, with a dipole correction. Its k-mesh is 2×2 shifted for structures and 3×3 for energies, which are extrapolated from a Gaussian smearing of 0.2 eV. Each energy had a search for lower electronic states. rev-vdW-DF2's also tested for a magnet, and the other methods have spin only where it found one. In a bond or a structure the slab's atoms are marked (s) and the layer's (l), and z is from the slab's highest atom under the layer alone. Atoms count as bonded within 1.22 times the sum of their covalent radii plus 0.1 Å, and hollows of different stacking aren't told apart. Wavenumbers are with the slab held still, so by the reduced mass the stretch of a bond to one of its atoms is too low, by up to about half where that atom is much the lighter. The layer is held still too, so the stretch of a heavy atom's bond to one of its light atoms can be several times too low. The layer's copies are spectators, and whatever the equation names is added to them. Every structure has that same count, which stay whole on the slab but are arranged anew, and its energy is taken against the layer alone, as its own search arranged it, which needn't be the lowest way. What is added can squeeze the spectators into the rest of a small cell, which can cost more than on a wide face at this coverage. Only a metal atom that is added, bare or in a complex, may bond to spectators, and not if one of its ligands is their like. Any other bond to one counts as another species, and so as another step. Whether such a layer would form, or last at a process's temperature, isn't tested here. Each reactant and product is at its lowest found, in a cell of its own with the whole layer. But Mo(PhEt)2* was sought by landing the free molecule, so a lower form may lie behind a barrier. A path may pass through such a form, and the values still count from the given one.", "the_layer_alone_in_rev-vdW-DF2": {"copies_by_their_bonds": {"C to 1 Mo (×3); C to 2 Mo (×2); C to 3 Mo": 1}}, "search": "The learned potential PET-MAD began 64 scans, tried tops in 64 further arrangements of the spectators, and refined the lowest. DFT tried 4 of its lowest paths, and a lower one may exist. Moves between sites, of the spectators too, are taken to be faster than the step.", "known_errors": ["Against 15 barriers of small molecules on Ru, Rh, Ir and NiAl, derived from measurements (three are those of functionals that match molecular beams, one of them RPBE), the mean absolute error was 0.41 eV (46% of the mean size) in rev-vdW-DF2, 0.50 (55%) in r²SCAN+rVV10, 0.35 (39%) in optB88-vdW and 0.16 (18%) in RPBE. On average rev-vdW-DF2 put the 7 from the gas 0.56 eV (77%) too low, the 5 splittings on the surface 0.29 eV (31%) too low and the 3 recombinations 0.28 eV (22%) too high. In rev-vdW-DF2, 29 differences between them of over 0.2 eV (0.87 on average) were 58% off, and 86% had the right sign. So rev-vdW-DF2 missed our pass mark (0.2 eV and 25%, with differences under 50% off and 85% right in sign). RPBE met it. Trends between faces are barely tested. No measured case had a halogen, a precursor or a large ligand, or was on Mo or a silicide.", "In all 26 whole reactions that were checked against tabulated enthalpies (of metal halides, carbonyls and RuO₄), all four methods put the way from the gaseous precursor to the film too far uphill, by a mean 1.6 to 1.9 eV a molecule (47% to 57% of the mean size). Their spread doesn't show this error, and how it's shared among the steps is unknown.", "That check is of clean faces. Among spectators only two values were checked, water's binding among O on Ru and CO's barrier to burning among O on Rh (with 0.44 of a layer, against the measured 0.5), and the mean absolute error was 0.18 eV (20% of the mean size) in rev-vdW-DF2, 0.33 (37%) in r²SCAN+rVV10, 0.18 (21%) in optB88-vdW and 0.27 (30%) in RPBE. These are too few for a pass.", "A lower arrangement may exist. A fragment that is no step's reactant has seldom had such a start.", "It found one for 1 of the 2 that had none.", "In 14 random cases with no spin in the narrower cells, VASP's r²SCAN+rVV10 gave the saddles' heights over their two ends within 0.008 eV of this program's on average (1.0% of their mean size), and 0.04 eV at worst."], "outcome": "On the lowest proposed path DFT couldn't converge this step's saddle, so the barrier is only an estimate, which may be too high or too low. The top is no stationary point: DFT relaxed it with its reacting coordinates held where PET-MAD's path was highest, and with springs on any other bond within the adsorbate that was about to part. ", "in_rev-vdW-DF2": {"apart": {"Mo(PhEt)2*": "C to 1 Mo (×3); C to 3 Mo; C to 2 Mo"}, "at_the_top": {"bonds_to_the_slab_Å": {"C27–Mo(s)": [2.23], "C28–Mo(s)": [2.47, 2.6], "C30–Mo(s)": [2.17], "C32–Mo(s)": [2.34, 2.42, 2.69], "H33–Mo(s)": [2.13], "C34–Mo(s)": [2.26], "C36–Mo(s)": [2.57, 2.66]}, "own_bonds_Å": {"C2–C6": 1.52, "Mo1–C9": 2.24, "C6–C9": 1.51, "Mo1–C10": 2.23, "C9–C10": 1.43, "Mo1–C12": 2.21, "C10–C12": 1.43, "Mo1–C14": 2.19, "C12–C14": 1.43, "Mo1–C16": 2.2, "C14–C16": 1.43, "Mo1–C18": 2.23, "C9–C18": 1.44, "C16–C18": 1.43, "C20–C24": 1.52, "C24–C27": 1.52, "C27–C28": 1.47, "C28–C30": 1.44, "Mo1–C32": 2.37, "C30–C32": 1.47, "Mo1–H33": 2.04, "C32–H33": 1.18, "Mo1–C34": 2.14, "C32–C34": 1.5, "C34–H35": 1.16, "C27–C36": 1.46, "C34–C36": 1.45}, "bader_charge_e": -1.07, "bader_charges_e": {"Mo1": 1.07, "C2": 0.01, "C6": 0.06, "C9": -0.12, "C10": -0.14, "C12": -0.14, "C14": -0.15, "C16": -0.14, "C18": -0.15, "C20": 0.02, "C24": 0.07, "C27": -0.16, "C28": -0.21, "C30": -0.19, "C32": -0.42, "C34": -0.43, "C36": -0.16}, "work_function_eV": {"the_layer_alone": 4.28, "with_it": 3.69}, "wavenumbers_cm-1": "32i 33 52 54 63 68 82 88 112 122 129 152 164 212 229 238 258 262 273 350 371 378 389 413 426 435 474 480 488 529 533 565 573 580 618 625 654 698 739 755 764 770 782 800 812 815 819 842 844 907 916 949 957 973 978 987 1003 1042 1052 1059 1069 1073 1084 1108 1116 1119 1172 1209 1233 1239 1246 1249 1261 1291 1299 1313 1317 1349 1351 1373 1377 1391 1404 1404 1412 1414 1430 1436 1437 1444 1469 2126 2287 2834 2856 2865 2890 2896 2906 2948 2957 2968 2984 3004 3043 3050 3074 3081 3087 3096 3107", "to_the_nearest_spectators_Å": ["H4–H(l) 2.05"]}}, "notes": ["The clean face's top is no saddle.", "In RPBE the reactant lies above the free molecule at this structure, so barriers and rates from that state mean little there."], "doubts": ["The barrier to getting through the layer from the gas has no estimate here, and may be what limits this step."], "run_times": ["a search for a fragment's layers with the learned potential PET-MAD (226 atoms): 3,383 s on 16 vCPUs (AMD EPYC).", "anneals by molecular dynamics, and relaxations with a learned potential, and not DFT (118 atoms): 100 s on one shared H100.", "relaxations with a learned potential, and not DFT (118 atoms): 3 s on one shared H100.", "rev-vdW-DF2 relaxation of a slab in our DFT code, 5 runs (118 atoms): 298 to 643 s each on 16 vCPUs (AMD EPYC).", "a run of our DFT code that needed more memory, 2 runs (118 to 155 atoms): 288 to 424 s each on 16 vCPUs (AMD EPYC, Intel Xeon).", "rev-vdW-DF2 single point on a slab in our DFT code, with a search for lower electronic states, 2 runs (118 to 155 atoms): 336 to 931 s each on 32 vCPUs (AMD EPYC, Intel Xeon).", "a search for a fragment's poses with the learned potential PET-MAD (137 atoms): 719 s on 16 vCPUs (AMD EPYC).", "a search for a step's saddles with the learned potential PET-MAD, 2 runs (137 to 155 atoms): 5,481 to 7,919 s each on 16 vCPUs (AMD EPYC).", "a search for a fragment's poses among spectators with the learned potential PET-MAD (155 atoms): 664 s on 16 vCPUs (Intel Xeon).", "rev-vdW-DF2 search for a saddle and its ends in our DFT code, with the learned potential PET-MAD choosing the steps (155 atoms): 34,293 s on 16 vCPUs (Intel Xeon).", "r²SCAN+rVV10 single point on a slab in our DFT code, with a search for lower electronic states, 2 runs (118 to 155 atoms): 276 to 1,007 s each on 16 vCPUs (AMD EPYC, Intel Xeon).", "optB88-vdW single point on a slab in our DFT code, with a search for lower electronic states, 2 runs (118 to 155 atoms): 124 to 218 s each on 16 vCPUs (AMD EPYC).", "RPBE single point on a slab in our DFT code, with a search for lower electronic states, 2 runs (118 to 155 atoms): 101 to 134 s each on 16 vCPUs (AMD EPYC).", "rev-vdW-DF2 single point on a slab in our DFT code, with a search for lower electronic states (118 atoms): 82 s on 16 vCPUs (Intel Xeon).", "rev-vdW-DF2 force constants of an adsorbate by finite differences in our DFT code, 7 runs (155 atoms): 1,562 to 2,384 s each on 16 vCPUs (AMD EPYC, Intel Xeon)."]}